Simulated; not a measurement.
{"material": "Pd2In3", "structure_type": "space group P-3m1", "space_group": "P-3m1 (164)", "method": "Plane-wave PAW DFT, on a perfect, fully ordered crystal. r²SCAN, PBEsol and RPBE each relaxed it at 0 K within its space group, and searched its primitive cell for a lower electronic or magnetic state. Each keeps its own lattice. The main method is r²SCAN, whose lattice and moments any further method takes, with no such search. Spin–orbit coupling is left out unless it's named. The linearised Boltzmann equation was solved with harmonic phonons and their couplings from density-functional perturbation theory. It leaves out thermal expansion, anharmonicity, defects, and scattering by other electrons or by spins. A mean resistivity is that of the mean conductivity. A mean free path is the Fermi surface's ρλ over the resistivity, unless it's weighted by the current.", "lab_check": "This method missed its lab check. At room temperature the main method differed from the measured phonon-limited resistivities of 10 compounds by a factor of 1.6 on average (7 too low). Studies of one compound can differ by 70%. It differed from 16 less certain values, most of which include defects' resistance, by a factor of 1.9 on average (15 too low).", "conventional_cell_by_method": {"r²SCAN": {"a_A": 4.5623, "c_A": 5.5406}, "PBEsol": {"a_A": 4.5353, "c_A": 5.5045}, "RPBE": {"a_A": 4.6746, "c_A": 5.6483}}, "primitive_cell_in_r²SCAN": {"vectors_A": [[4.5623, 0.0, 0.0], [-2.2812, 3.9511, 0.0], [0.0, 0.0, 5.5406]], "fractional_sites": [["Pd", 0.3333, 0.6667, 0.1497], ["Pd", 0.6667, 0.3333, 0.8503], ["In", 0.0, 0.0, 0.0], ["In", 0.3333, 0.6667, 0.6451], ["In", 0.6667, 0.3333, 0.3549]]}, "by_method": {"r²SCAN": {"resistivity_uohm_cm": {"295 K": {"along a": 7.68, "along c": 11.8, "mean": 8.68}, "373 K": {"along a": 9.77, "along c": 15.0, "mean": 11.1}, "673 K": {"along a": 17.7, "along c": 27.1, "mean": 20.0}}, "at_295_K": {"mean_free_path_nm": {"along a": 17.2, "along c": 16.5}, "current_weighted_mean_free_path_nm": {"along a": 18.1, "along c": 17.2}}, "on_the_0_K_Fermi_surface": {"electron_phonon_coupling": 0.247, "transport_coupling": {"along a": 0.259, "along c": 0.245}, "log_mean_phonon_meV": 11.3, "squared_plasma_energy_eV2": {"along a": 38.6, "along c": 23.8}}}, "PBEsol": {"resistivity_uohm_cm": {"295 K": {"along a": 7.91, "along c": 12.1, "mean": 8.95}, "373 K": {"along a": 10.1, "along c": 15.4, "mean": 11.4}, "673 K": {"along a": 18.3, "along c": 28.0, "mean": 20.7}}, "at_295_K": {"mean_free_path_nm": {"along a": 16.5, "along c": 15.8}, "current_weighted_mean_free_path_nm": {"along a": 17.3, "along c": 16.4}}, "on_the_0_K_Fermi_surface": {"electron_phonon_coupling": 0.241, "transport_coupling": {"along a": 0.255, "along c": 0.241}, "log_mean_phonon_meV": 11.3, "squared_plasma_energy_eV2": {"along a": 36.9, "along c": 22.7}}}, "RPBE": {"resistivity_uohm_cm": {"295 K": {"along a": 11.3, "along c": 17.9, "mean": 12.9}, "373 K": {"along a": 14.4, "along c": 22.8, "mean": 16.4}, "673 K": {"along a": 26.1, "along c": 41.3, "mean": 29.8}}, "at_295_K": {"mean_free_path_nm": {"along a": 12.2, "along c": 11.3}, "current_weighted_mean_free_path_nm": {"along a": 13.2, "along c": 11.8}}, "on_the_0_K_Fermi_surface": {"electron_phonon_coupling": 0.305, "transport_coupling": {"along a": 0.315, "along c": 0.308}, "log_mean_phonon_meV": 9.66, "squared_plasma_energy_eV2": {"along a": 32.2, "along c": 19.9}}}, "r²SCAN with spin–orbit coupling": {"resistivity_uohm_cm": {"295 K": {"along a": 7.81, "along c": 12.0, "mean": 8.84}, "373 K": {"along a": 9.94, "along c": 15.3, "mean": 11.3}, "673 K": {"along a": 18.0, "along c": 27.7, "mean": 20.4}}, "at_295_K": {"mean_free_path_nm": {"along a": 17.0, "along c": 16.4}, "current_weighted_mean_free_path_nm": {"along a": 17.9, "along c": 17.0}}, "on_the_0_K_Fermi_surface": {"electron_phonon_coupling": 0.247, "transport_coupling": {"along a": 0.26, "along c": 0.245}, "log_mean_phonon_meV": 11.3, "squared_plasma_energy_eV2": {"along a": 38.1, "along c": 23.4}}}}, "mean_resistivity_at_295_K": {"range_across_methods_as_percent_of_their_mean": 43.0, "over_copper's_in_the_same_functional": {"r²SCAN": 5.23, "PBEsol": 5.52, "RPBE": 6.91, "r²SCAN with spin–orbit coupling": 5.33}}, "convergence_in_r²SCAN_at_295_K": {"meshes": {"electrons": [16, 16, 12], "phonons": [4, 4, 3], "scattering": [16, 16, 12]}, "compared_with": "only a scattering mesh of half the divisions", "largest_change_of_the_resistivity_along_an_axis_percent": -0.2}, "run_times": ["r²SCAN relaxation of the crystal, with a search for lower electronic states, in the DFT code (5 atoms): 71 s on 32 vCPUs (AMD EPYC 9755).", "PBEsol relaxation of the crystal, with a search for lower electronic states, in the DFT code (5 atoms): 94 s on 32 vCPUs (Intel Xeon).", "RPBE relaxation of the crystal, with a search for lower electronic states, in the DFT code (5 atoms): 63 s on 32 vCPUs (AMD EPYC 9755).", "r²SCAN phonons and phonon-limited resistivity, in the DFT code, 2 runs (5 atoms): 88 to 100 s each on one H100.", "PBEsol phonons and phonon-limited resistivity, in the DFT code, 2 runs (5 atoms): 54 to 85 s each on one H100.", "RPBE phonons and phonon-limited resistivity, in the DFT code, 2 runs (5 atoms): 73 to 81 s each on one H100.", "r²SCAN with spin–orbit coupling phonons and phonon-limited resistivity, in the DFT code, 2 runs (5 atoms): 288 to 303 s each on one H100."]}